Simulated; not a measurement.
{"formula": "Bi2WO6", "space_group": "Pca2_1", "property": "spontaneous polarisation and its reversal", "method": {"name": "r²SCAN, by the Berry phase along a path from a relaxed non-polar structure, at 0 K", "program": "The DFT code, with our own scripts for that structure, the path, the branch and the barrier", "known_error": "In our tests on 22 ferroelectric phases, the polarisation at 0 K was typically 28% from the one measured at finite temperature and usually too high, by half or more in all five with barriers under 5 meV per atom. At worst it was 6.6 times the measured one in SrBi₂Ta₂O₉ and 3.5 times in Sn₂P₂S₆, or 1.9 and 2.3 times other published values, which we took up only after seeing those misses. No measurement tests the barrier or the field."}, "notes": ["The polarisation is the change from the reference, a non-polar structure halfway to the reversed crystal, on the one branch that the Berry phase follows over 7 points of a path from there to the crystal, which are interpolated and not relaxed. It is the charge that this route carries, and one that moves other atoms, or turns whole molecules, can give another size or the opposite sign.", "The reference was relaxed with its symmetry held, and is given with its own axes, origin and order of sites.", "The shifts of the crystal's sites run from the reference to the crystal, and are measured from the mean of the O atoms.", "The reference is the top of the path. Another route could be easier.", "The ideal field comes from the path's steepest slope of the energy against the polarisation, with the whole crystal turning over at once. Real crystals switch at far lower fields, by moving the walls between domains, if they don't break down first.", "Where a cation has a lone pair, as Pb, Bi and Sn can, r²SCAN can greatly overstate the polar distortion, as it did in PbTiO₃ and Sn₂P₂S₆.", "Spin–orbit coupling, which the path leaves out, may narrow the gap along it, and if it closes the gap the polarisation doesn't hold."], "structure": {"cell": {"a": 5.48, "b": 16.569, "c": 5.499}, "sites": [["Bi", "4a", 0.0228, 0.0768, 0], ["Bi", "4a", 0.0242, 0.5769, 0.4917], ["W", "4a", -0.0043, 0.7503, 0.0296], ["O", "4a", 0.0701, 0.1422, 0.6091], ["O", "4a", 0.0754, 0.643, 0.0975], ["O", "4a", 0.2149, 0.7694, 0.7951], ["O", "4a", 0.2282, 0.2688, 0.8498], ["O", "4a", 0.2356, 1.0003, 0.2862], ["O", "4a", 0.2352, 0.5005, 0.7766]], "relaxed_in": "r²SCAN", "starting_structure": "a measured one from the Crystallography Open Database"}, "values": {"spontaneous_polarisation_μC_per_cm2": 72.5, "switching_barrier_upper_bound_meV_per_atom": 27.5, "polar_well_depth_upper_bound_meV_per_atom": 27.5, "ideal_switching_field_upper_bound_MV_per_cm": 6.9, "its_components_along_the_axes_μC_per_cm2": {"c": -72.5}, "quanta_between_branches_μC_per_cm2": {"c": 17.6}, "shifts_along_the_polarisation_Å": {"Bi1": 0.14, "Bi2": 0.67, "W": 0.22, "O1": -0.16, "O2": -0.21, "O3": -0.03, "O4": -0.01, "O5": 0.02, "O6": 0.4}, "reference_band_gap_eV": 1.04, "reference_energy_above_the_crystal_meV_per_atom": 27.5, "reference_structure": {"space_group": "Pbca", "cell": {"a": 5.359, "b": 5.37, "c": 16.844}, "sites": [["Bi", "8c", 0.0223, 0.0444, 0.3269], ["W", "4a", 0, 0, 0], ["O", "8c", 0.0711, 0.0104, 0.8905], ["O", "8c", 0.2215, 0.2212, 0.5168], ["O", "8c", 0.242, 0.7203, 0.7508]]}}, "measured": ["Measured: spontaneous polarisation 42 μC/cm²."], "ground_state": {"method": "r²SCAN", "program": "dft", "energy_above_hull_meV_per_atom": 0, "magnetic_order": "none"}, "notes_on_the_results": {"notes": ["The path has a gap at every point that was calculated.", "Another reference, in space group Cmce, lies 29.0 meV per atom above the crystal. Its unrelaxed path's barrier is 29.0 meV per atom. It gives the same polarisation.", "Of four possible references that were found, DFT was given only the two that a learned potential, PET-OMat, chose after relaxing each itself. No value here is the potential's.", "The remaining notes are on the crystal's structure and ground state.", "Without spin–orbit coupling, a wide gap in r²SCAN of an oxide of Bi is typically within about 10% of the measured edge of absorption."]}, "run_times": {"this_property": ["The learned potential PET-OMat, screening of polarisation-switching paths (36 atoms, 4 paths): 22 s on 4 vCPUs (Intel Xeon).", "r²SCAN relaxation, 2 runs (36 atoms, 18 k-points): 74 s (13 steps) and 3.2 min (24 steps) on 16 vCPUs.", "r²SCAN single point, 2 runs (36 atoms, 100 k-points): 15 to 17 s each on 16 vCPUs (AMD EPYC).", "r²SCAN single point (18 atoms, 200 k-points): 26 s on 4 vCPUs (AMD EPYC).", "r²SCAN single point with band energies, 4 runs: from 11 s (18 atoms, 36 k-points, bands at 73 k-points) to 33 s (36 atoms, 18 k-points, bands at 48 k-points) on 16 vCPUs (AMD EPYC), summing to 90 s.", "r²SCAN single point with band energies, 2 runs (18 atoms, 36 k-points): 11 s (bands at 30 k-points) and 25 s (bands at 36 k-points) on 4 vCPUs.", "r²SCAN single point with Berry-phase polarisation, 13 runs (36 atoms, 50 k-points): 59 s to 2.6 min each on 16 vCPUs, summing to 24 min.", "Together these used 8.2 vCPU-hours."]}}